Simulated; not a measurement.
{"property": "formation energy and charge levels of a defect in a 2D semiconductor or insulator", "host": "monolayer WS₂ (2H)", "formula": "WS2", "defect": "Mn on a site of W beside an adatom of H", "symbol": "Mn_W–H_ad", "series": ["Atoms on a site of W, beside an adatom of H, in monolayer WS₂, with what is put in changing", "Monolayers with Mn on the site of a cation beside H as an adatom, with the host changing"], "method": "Plane-wave PAW DFT in our DFT code, on a free-standing monolayer that repeats only in its plane, with no symmetry and no vibrations. r²SCAN+rVV10 made 139 rough relaxations in a cell of 48 sites at one k-point, from different sites, remade bonds, random moves and net spins, and from the lowest neutral shapes among 120 relaxations in the learned potential PET-MAD and in another. r²SCAN+rVV10 relaxed the lowest few at each charge in the main cell of 108 sites at Γ, and HSE06, which has no dispersion here, relaxed the lowest few of those, and each charge's shape at the next. r²SCAN+rVV10 also tried HSE06's lowest. rev-vdW-DF2 relaxed only r²SCAN+rVV10's lowest, or failing that HSE06's. Each of these three functionals has its own lattice, which is held. Forces were brought under 0.025 eV/Å. The charges from −2 to +2 were tried. The screened hybrid is a single point on HSE06's structure. It is r²SCAN with a share of exact exchange that follows the sheet's calculated screening, from 7% at short range to 100% at long range. Spin–orbit coupling is only in the values that name it, which are single points with any moment along the normal. Each listed charge's lowest state in the main cell was tested by our DFT code's search for lower electronic states. A charged cell is corrected to a lone defect by our own form of the dielectric-slab correction (after Komsa and others, Phys. Rev. X 4, 031044), with r²SCAN+rVV10's static polarisabilities and the far atoms' potentials.", "lab_check_and_known_error": "This kind missed its lab check for levels, sites and ionisation energies, and passed it for the type of doping. The levels were measured by tunnelling in Mo and W dichalcogenides on substrates, while these sheets are free, and are themselves uncertain by 0.1 to 0.35 eV. With spin–orbit shifts added, HSE06's one-electron levels missed 21 measured depths by 0.30 eV on average (14% of the gap, against a mark of 10%), mostly by being shallower, and ordered 87% of clearly different pairs rightly. Its charge transition levels missed 12 by 0.29 eV (15%), the screened hybrid's by 0.27 (14%), and both ordered only 55% rightly. HSE06 had the measured type of doping in 24 of 26 cases, and the site, shape or spin in 10 of 14, some of them measured on thicker crystals, and two hosts' ionisation energies missed by 3% on average. Before doubtful measurements were set aside those were 25 of 29, 10 of 15 and, for three hosts, 6%. No formation energy was checked against a measurement. In r²SCAN+rVV10, and mostly in Mo and W dichalcogenides, a cell about twice as large moved formation energies and levels by 0.02 eV on average (under 1% of the mean energy or gap), though a shallow carrier's can move by 0.2. In that functional VASP repeated 49 formation energies to 0.02 eV on average (0.7% of their mean size), and 99 levels to under 0.01 eV (0.3% of the gap). In 59 cases from across this kind, a search with three times the starts found an HSE06 state that was over 0.1 eV lower (4% of a typical gap) at 10 of 195 charges, by up to 0.85 eV, though at none in a Mo or W dichalcogenide.", "definitions": "A defect counts as named while its guests stay near their sites and no other atom leaves its own by most of a bond. Other defects of the same atoms, such as swaps, weren't searched in full. Charge transition levels are thermodynamic, between the lowest shapes and spins found at each charge, and include the weakly screened energy of charging a sheet in vacuum. Of the band gaps, only the screened hybrid's and G₀W₀'s have that energy too, so a level just beyond another method's edge (a negative depth) can be inside a free sheet's gap. The screened hybrid's depths can be a few tenths of an eV too large, as its gap is mostly wider than G₀W₀'s and lacks spin–orbit coupling. A substrate or a dielectric would narrow the gap, and make donors and acceptors shallower. A carrier spreads over the cell if its mean weight on the outer half of the atoms is over 60% of that on all. A charge that is only such a carrier isn't counted, and a method that doesn't hold a charge has no value for its levels. A defect that is positive at mid-gap acts as a donor, and one that is negative as an acceptor, while a neutral one may still be a deep trap. There two charges are given where a level lies within 0.1 eV, and a neutral defect's spread carrier counts as given up. The screening length is 2π times the in-plane polarisability. One-electron levels are Kohn–Sham eigenvalues above that method's valence band, aligned by the far atoms with no charge correction. They're among the ten bands on either side of the last filled one, less those that spread over the cell. Without spin or spin–orbit coupling each holds two electrons. HSE06's solid reservoirs have r²SCAN+rVV10's cells, which are scaled to its own minimum unless they hold layers, chains or molecules. In a limit that is rich in one of the host's elements, the monolayer sets the other's, and no further compound is considered. A method in which the monolayer is unstable against its elements has no such limits. Heights count from the bent sheet, and nearest atoms are in Å from the defect's middle, with z along the normal. Moments are Hirshfeld's. A small v is a vacancy.", "notes": ["The functionals differ over magnetic metals, and HSE06 suits them least, so formation energies from metallic Mn are less sure, though the levels don't rest on that. In HSE06, r²SCAN+rVV10 and rev-vdW-DF2 that metal has 4.0, 2.8 and 0.5 μB, and a cohesion of 2.3, 3.3 and 4.0 eV an atom.", "Mn_W–H_ad(+1) has opposed moments in HSE06, which favours them, so it may be a broken-symmetry stand-in for the true spin state. Its largest moment is 3.1 μB there, and 2.5 in r²SCAN+rVV10.", "Mn_W–H_ad(+1) ended with other moments in rev-vdW-DF2 than it started with.", "Mn_W–H_ad(0) has opposed moments in HSE06, which favours them, so it may be a broken-symmetry stand-in for the true spin state. Its largest moment is 3.1 μB there, and 2.6 in r²SCAN+rVV10.", "In HSE06 the level to the charge +2 lies well inside the valence band, and isn't listed."], "host_values": {"lattice_constants_Å": {"HSE06": [3.159], "r²SCAN+rVV10": [3.17], "rev-vdW-DF2": [3.173]}, "bonds_in_HSE06_Å": {"W–S": [2.4]}, "band_gap_eV": {"HSE06": 2.36, "screened hybrid": 2.93, "r²SCAN+rVV10": 1.97, "rev-vdW-DF2": 1.86, "r²SCAN+rVV10 with spin–orbit coupling": 1.71, "G₀W₀ from r²SCAN, on HSE06's structure": 2.7}, "valence_band_from_the_vacuum_eV": {"HSE06": -6.11, "screened hybrid": -6.43, "r²SCAN+rVV10": -5.95, "rev-vdW-DF2": -5.93, "r²SCAN+rVV10 with spin–orbit coupling": -5.72}, "static_screening_length_in_r²SCAN+rVV10_Å": 37.7, "formation_energy_eV_per_formula_unit": {"HSE06": -2.74, "r²SCAN+rVV10": -2.55, "rev-vdW-DF2": -2.49}}, "formation_energy_when_neutral_eV": {"from α-Mn, H₂ gas and bcc W": {"HSE06": 2.89, "r²SCAN+rVV10": 2.26, "rev-vdW-DF2": 2.52}, "on the two limits": "They are lower bounds, since a guest's own compounds with the host's elements may form first, which can raise them by several eV.", "W-rich, with Mn from α-Mn and H from H₂ gas": {"HSE06": 2.89, "r²SCAN+rVV10": 2.26, "rev-vdW-DF2": 2.52}, "S-rich, with Mn from α-Mn and H from H₂ gas": {"HSE06": 0.15, "r²SCAN+rVV10": -0.29, "rev-vdW-DF2": 0.03}}, "energy_to_part_it_into_its_two_neutral_defects_eV": {"HSE06": 1.83, "r²SCAN+rVV10": 1.6, "rev-vdW-DF2": 1.17}, "charge_with_the_Fermi_level_at_mid_gap": {"HSE06": "0", "screened hybrid": "0", "r²SCAN+rVV10": "0", "rev-vdW-DF2": "0"}, "charges_stable_within_the_gap": {"HSE06": [1, 0, -1], "screened hybrid": [1, 0, -1]}, "charge_transition_levels": [{"transition": "(+1/0)", "from_the_vacuum_eV": {"HSE06": -5.55, "screened hybrid": -5.55, "r²SCAN+rVV10": -5.53, "rev-vdW-DF2": -5.45, "r²SCAN+rVV10 with spin–orbit coupling": -5.52}, "above_the_valence_band_eV": {"HSE06": 0.56, "screened hybrid": 0.88, "r²SCAN+rVV10": 0.42, "rev-vdW-DF2": 0.48, "r²SCAN+rVV10 with spin–orbit coupling": 0.2}, "below_the_conduction_band_eV": {"HSE06": 1.8, "screened hybrid": 2.05, "r²SCAN+rVV10": 1.55, "rev-vdW-DF2": 1.38, "r²SCAN+rVV10 with spin–orbit coupling": 1.51}}, {"transition": "(0/-1)", "from_the_vacuum_eV": {"HSE06": -4.54, "screened hybrid": -4.53, "r²SCAN+rVV10": -4.51, "rev-vdW-DF2": -4.43, "r²SCAN+rVV10 with spin–orbit coupling": -4.51}, "above_the_valence_band_eV": {"HSE06": 1.57, "screened hybrid": 1.9, "r²SCAN+rVV10": 1.44, "rev-vdW-DF2": 1.5, "r²SCAN+rVV10 with spin–orbit coupling": 1.22}, "below_the_conduction_band_eV": {"HSE06": 0.79, "screened hybrid": 1.03, "r²SCAN+rVV10": 0.53, "rev-vdW-DF2": 0.36, "r²SCAN+rVV10 with spin–orbit coupling": 0.5}}, {"transition": "(-1/-2)", "from_the_vacuum_eV": {"HSE06": -3.34, "screened hybrid": -3.24, "r²SCAN+rVV10": -3.18, "rev-vdW-DF2": -3.09, "r²SCAN+rVV10 with spin–orbit coupling": -3.18}, "above_the_valence_band_eV": {"HSE06": 2.77, "screened hybrid": 3.19, "r²SCAN+rVV10": 2.78, "rev-vdW-DF2": 2.84, "r²SCAN+rVV10 with spin–orbit coupling": 2.54}, "below_the_conduction_band_eV": {"HSE06": -0.41, "screened hybrid": -0.26, "r²SCAN+rVV10": -0.8, "rev-vdW-DF2": -0.98, "r²SCAN+rVV10 with spin–orbit coupling": -0.83}}], "agreement_of_the_methods": "HSE06, r²SCAN+rVV10 and rev-vdW-DF2 agree on the sign of the formation energy from the elements, and span 0.63 eV, or 22% of the largest. HSE06, screened hybrid, r²SCAN+rVV10 and rev-vdW-DF2 agree on its charge at mid-gap. From the vacuum, the 4 functionals' (+1/0) levels span 0.10 eV, or 4% of HSE06's gap. From the vacuum, the 4 functionals' (0/-1) levels span 0.11 eV, or 5% of HSE06's gap. From the vacuum, the 4 functionals' (-1/-2) levels span 0.25 eV, or 11% of HSE06's gap.", "states": [{"charge": 1, "method": "HSE06", "net_spin_μB": 1, "structure": "One Mn lies 0.13 Å along the normal and 0.25 Å sideways from a site of W, with 6 S at 2.29 (×2), 2.32 (×2), 2.36 and 2.89 Å and 6 W at 2.99 (×2), 3.19 (×2) and 3.45 (×2) Å. One H lies 1.13 Å beyond the sheet's outer plane of atoms, leaning from its nearest atom, with 1 S at 1.35 Å. The Mn and the H are 4.23 Å apart.", "largest_moments_μB": ["Mn 3.10", "W -0.27", "W -0.27", "W -0.24", "W -0.24", "W -0.19", "W -0.19"], "Bader_charges_e": ["Mn +1.10", "H +0.05"], "one_electron_levels_in_the_gap_eV": {"HSE06": ["1.16: up, empty, 57% on W, 38% on S, 6% on Mn", "1.36: up, empty, 51% on W, 40% on S, 8% on Mn", "1.51: up, empty, 51% on W, 37% on S, 12% on Mn", "1.83: up, empty, 60% on S, 34% on Mn, 6% on W", "2.16: down, empty, 40% on W, 35% on S, 20% on Mn"], "r²SCAN+rVV10 with spin–orbit coupling": ["0.60: empty", "0.78: empty", "1.05: empty", "1.22: empty", "1.31: empty", "1.48: empty", "1.58: empty"]}, "charge_correction_eV": 0.8, "nearest_atoms": ["Mn 1.35 0.78 -0.11", "H -1.35 -0.78 2.75", "S -0.55 -0.32 1.76", "S -0.40 -0.23 -1.33", "S 1.15 2.52 -1.59", "S 2.75 -0.27 -1.59", "S 1.16 2.45 1.49", "S 2.70 -0.23 1.49", "S -2.07 -3.05 1.62", "S -3.68 -0.27 1.62", "W 4.33 0.65 -0.04", "W 2.73 3.43 -0.04", "W -2.09 0.65 0.10", "W -0.49 -2.14 0.10", "W -0.45 3.41 0.01", "W 2.73 -2.09 0.01", "S -2.02 2.51 1.60", "S 1.16 -3.01 1.60"], "next_states_found": [{"higher_by_eV": {"HSE06": 0.19}, "net_spin_μB": 1, "structure": "One Mn lies 0.15 Å along the normal and 0.25 Å sideways from a site of W, with 5 S at 2.28 (×2) and 2.34 (×3) Å and 6 W at 2.99 (×2), 3.19 (×2) and 3.45 (×2) Å. From it, that site's other neighbours are 1 S at 3.18 Å. One H lies 1.91 Å along the normal and 0.84 Å sideways from a site of W, with 1 S at 1.35 Å. The Mn and the H are 2.35 Å apart. Its moments are opposed (a broken-symmetry state), so this isn't a true gap between multiplets."}, {"higher_by_eV": {"HSE06": 0.36}, "net_spin_μB": 3, "structure": "One Mn lies 0.16 Å along the normal and 0.37 Å sideways from a site of W, with 5 S at 2.26, 2.29, 2.31, 2.34 and 2.38 Å and 5 W at 2.88, 2.96, 3.10, 3.35 and 3.49 Å. From it, that site's other neighbours are 1 S at 2.98 Å. One H lies 1.15 Å beyond the sheet's outer plane of atoms, leaning from its nearest atom, with 1 S at 1.35 Å. The Mn and the H are 4.32 Å apart."}]}, {"charge": 0, "method": "HSE06", "net_spin_μB": 2, "structure": "One Mn lies 0.13 Å along the normal and 0.32 Å sideways from a site of W, with 6 S at 2.28 (×2), 2.30, 2.32, 2.37 and 2.90 Å and 6 W at 2.93, 2.96, 3.13, 3.28, 3.44 and 3.54 Å. One H lies 1.11 Å beyond the sheet's outer plane of atoms, leaning from its nearest atom, with 1 S at 1.35 Å. The Mn and the H are 4.23 Å apart.", "largest_moments_μB": ["Mn 3.12", "W -0.24", "W -0.19", "W -0.18", "W -0.18", "S -0.09", "W 0.08"], "Bader_charges_e": ["Mn +1.12", "H +0.03"], "one_electron_levels_in_the_gap_eV": {"HSE06": ["0.66: up, filled, 57% on W, 38% on S, 5% on Mn", "1.45: up, empty, 55% on W, 38% on S, 7% on Mn", "1.72: up, empty, 46% on W, 40% on S, 14% on Mn", "2.10: up, empty, 58% on S, 35% on Mn, 7% on W", "0.07: down, filled, 60% on W, 35% on S, 5% on Mn", "0.30: down, filled, 58% on W, 35% on S, 7% on Mn"], "r²SCAN+rVV10 with spin–orbit coupling": ["0.12: filled", "0.51: filled", "0.88: empty", "1.28: empty", "1.50: empty", "1.56: empty"]}, "nearest_atoms": ["Mn -0.04 -1.57 -0.12", "H 0.04 1.57 2.72", "S 0.06 0.65 1.73", "S 0.05 0.47 -1.32", "S 1.62 -2.17 -1.57", "S -1.63 -2.24 -1.62", "S 1.55 -2.15 1.47", "S -1.56 -2.21 1.48", "S -1.56 3.34 1.61", "S 1.65 3.36 1.62", "W -1.60 -4.04 -0.05", "W 1.64 -4.01 -0.04", "W -1.55 1.51 0.08", "W 1.69 1.52 0.10", "W -3.16 -1.28 -0.01", "W 3.22 -1.21 0.01", "S -3.13 0.53 1.58", "S 3.26 0.56 1.62", "S 0.03 -4.92 -1.59", "S 0.03 -4.90 1.50"], "next_states_found": [{"higher_by_eV": {"HSE06": 0.21}, "net_spin_μB": 2, "structure": "One Mn lies 0.15 Å along the normal and 0.31 Å sideways from a site of W, with 5 S at 2.28 (×2), 2.32 and 2.34 (×2) Å and 6 W at 2.94, 2.97, 3.13, 3.28, 3.43 and 3.53 Å. From it, that site's other neighbours are 1 S at 3.17 Å. One H lies 1.86 Å along the normal and 0.80 Å sideways from a site of W, with 1 S at 1.35 Å. The Mn and the H are 2.31 Å apart. Its moments are opposed (a broken-symmetry state), so this isn't a true gap between multiplets."}, {"higher_by_eV": {"HSE06": 0.42}, "net_spin_μB": 4, "structure": "One Mn lies 0.15 Å along the normal and 0.40 Å sideways from a site of W, with 5 S at 2.26, 2.29, 2.31, 2.33 and 2.42 Å and 5 W at 2.87, 2.91, 3.20, 3.31 and 3.56 Å. From it, that site's other neighbours are 1 S at 2.95 Å. One H lies 1.12 Å beyond the sheet's outer plane of atoms, leaning from its nearest atom, with 1 S at 1.35 Å. The Mn and the H are 4.28 Å apart."}]}, {"charge": -1, "method": "HSE06", "net_spin_μB": 3, "structure": "One Mn lies 0.14 Å along the normal and 0.36 Å sideways from a site of W, with 6 S at 2.28 (×2), 2.31 (×2), 2.39 and 2.88 Å and 6 W at 2.91 (×2), 3.24 (×2) and 3.53 (×2) Å. One H lies 1.09 Å beyond the sheet's outer plane of atoms, leaning from its nearest atom, with 1 S at 1.35 Å. The Mn and the H are 4.23 Å apart.", "largest_moments_μB": ["Mn 3.18", "W -0.16", "W -0.16", "W 0.08", "W 0.08"], "Bader_charges_e": ["Mn +1.15", "H +0.00"], "one_electron_levels_in_the_gap_eV": {"HSE06": ["0.76: up, filled, 57% on W, 38% on S, 5% on Mn", "0.99: up, filled, 53% on W, 40% on S, 7% on Mn", "1.91: up, empty, 46% on W, 39% on S, 15% on Mn", "0.43: down, filled, 61% on W, 33% on S, 6% on Mn", "0.52: down, filled, 52% on W, 38% on S, 10% on Mn"], "r²SCAN+rVV10 with spin–orbit coupling": ["0.24: filled", "0.31: filled", "0.61: filled", "0.83: filled", "1.48: empty"]}, "charge_correction_eV": 0.76, "nearest_atoms": ["Mn 0.00 -1.57 -0.13", "H 0.00 1.57 2.70", "S 0.00 0.66 1.70", "S 0.00 0.50 -1.33", "S -1.64 -2.15 -1.60", "S 1.64 -2.15 -1.60", "S 1.56 -2.13 1.47", "S -1.56 -2.13 1.47", "S -1.60 3.38 1.61", "S 1.60 3.38 1.61", "W 1.64 -3.98 -0.05", "W -1.64 -3.98 -0.05", "W -1.64 1.55 0.09", "W 1.64 1.55 0.08", "W 3.21 -1.18 0.00", "W -3.21 -1.18 0.00", "S 3.21 0.60 1.60", "S -3.21 0.60 1.60", "S 0.00 -4.86 -1.59", "S 0.00 -4.84 1.50"], "next_states_found": [{"higher_by_eV": {"HSE06": 0.18}, "net_spin_μB": 3, "structure": "One Mn lies 0.16 Å along the normal and 0.35 Å sideways from a site of W, with 5 S at 2.27 (×2), 2.33 (×2) and 2.36 Å and 6 W at 2.92 (×2), 3.24 (×2) and 3.52 (×2) Å. From it, that site's other neighbours are 1 S at 3.16 Å. One H lies 1.83 Å along the normal and 0.74 Å sideways from a site of W, with 1 S at 1.36 Å. The Mn and the H are 2.29 Å apart."}, {"higher_by_eV": {"HSE06": 0.61}, "net_spin_μB": 5, "structure": "One Mn lies 0.12 Å along the normal and 0.39 Å sideways from a site of W, with 6 S at 2.27 (×2), 2.33 (×2), 2.50 and 2.92 Å and 5 W at 2.88, 2.94, 3.18, 3.31 and 3.57 Å. One H lies 1.11 Å beyond the sheet's outer plane of atoms, leaning from its nearest atom, with 1 S at 1.35 Å. The Mn and the H are 4.24 Å apart."}]}, {"charge": -2, "method": "HSE06", "net_spin_μB": 4, "structure": "One Mn lies 0.10 Å along the normal and 0.31 Å sideways from a site of W, with 6 S at 2.30 (×4), 2.49 and 2.82 Å and 6 W at 2.97 (×2), 3.22 (×2) and 3.52 (×2) Å. One H lies 1.07 Å beyond the sheet's outer plane of atoms, leaning from its nearest atom, with 1 S at 1.35 Å. The Mn and the H are 4.15 Å apart.", "largest_moments_μB": ["Mn 3.48", "W 0.10", "W 0.10", "S 0.07"], "Bader_charges_e": ["Mn +1.21", "H -0.01"], "one_electron_levels_in_the_gap_eV": {"HSE06": ["0.99: up, filled, 55% on W, 39% on S, 6% on Mn", "1.16: up, filled, 50% on W, 42% on S, 7% on Mn", "1.37: up, filled, 49% on W, 39% on S, 12% on Mn", "0.31: down, filled, 58% on W, 31% on S, 10% on Mn", "0.66: down, filled, 58% on W, 35% on S, 6% on Mn", "0.75: down, filled, 51% on W, 39% on S, 9% on Mn"], "r²SCAN+rVV10 with spin–orbit coupling": ["0.05: filled", "0.46: filled", "0.54: filled", "0.84: filled", "1.01: filled", "1.34: filled"]}, "charge_correction_eV": 3.1, "nearest_atoms": ["Mn 0.00 -1.55 -0.10", "H 0.00 1.55 2.66", "S 0.00 0.66 1.65", "S 0.00 0.57 -1.40", "S 1.63 -2.18 -1.59", "S -1.63 -2.18 -1.59", "S -1.56 -2.17 1.49", "S 1.56 -2.17 1.49", "S -1.60 3.38 1.60", "S 1.60 3.38 1.60", "W 1.61 -4.04 -0.04", "W -1.61 -4.04 -0.04", "W -1.63 1.56 0.06", "W 1.63 1.56 0.06", "W 3.21 -1.23 -0.01", "W -3.21 -1.23 -0.01", "S 3.18 0.57 1.58", "S -3.18 0.57 1.58", "S 0.00 -4.92 -1.58"]}], "lowest_neutral_shapes_of_the_search": [{"method": "r²SCAN+rVV10, roughly, in the small cell", "above_the_lowest_eV": 0.0, "net_spin_μB": 2, "structure": "One Mn lies 0.14 Å along the normal and 0.31 Å sideways from a site of W, with 6 S at 2.27 (×2), 2.29, 2.33 (×2) and 2.90 Å and 6 W at 2.92, 2.98, 3.12, 3.29, 3.42 and 3.54 Å. One H lies 1.11 Å beyond the sheet's outer plane of atoms, leaning from its nearest atom, with 1 S at 1.35 Å. The Mn and the H are 4.24 Å apart."}, {"method": "r²SCAN+rVV10, roughly, in the small cell", "above_the_lowest_eV": 0.21, "net_spin_μB": 2, "structure": "One Mn lies 0.16 Å along the normal and 0.31 Å sideways from a site of W, with 5 S at 2.26 (×2), 2.31 (×2) and 2.34 Å and 6 W at 2.92, 2.98, 3.11, 3.30, 3.42 and 3.55 Å. From it, that site's other neighbours are 1 S at 3.19 Å. One H lies 1.84 Å along the normal and 0.80 Å sideways from a site of W, with 1 S at 1.35 Å. The Mn and the H are 2.30 Å apart."}, {"method": "r²SCAN+rVV10, roughly, in the small cell", "above_the_lowest_eV": 1.27, "net_spin_μB": 6, "structure": "One Mn lies 0.19 Å along the normal and 0.45 Å sideways from a site of W, with 5 S at 2.27 (×2), 2.30 (×2) and 2.45 Å and 4 W at 2.84 (×2) and 3.27 (×2) Å. From it, that site's other neighbours are 1 S at 3.08 Å. One H lies 1.15 Å beyond the sheet's outer plane of atoms, leaning from its nearest atom, with 1 S at 1.35 Å. The Mn and the H are 4.40 Å apart."}, {"method": "r²SCAN+rVV10, roughly, in the small cell", "above_the_lowest_eV": 1.39, "net_spin_μB": 2, "structure": "One Mn lies 0.09 Å along the normal and 0.23 Å sideways from a site of W, with 6 S at 2.27, 2.29, 2.31, 2.36, 2.40 and 2.69 Å and 6 W at 2.98, 3.08 (×2), 3.28, 3.33 and 3.43 Å. One H lies 0.24 Å beyond the sheet's outer plane of atoms, with 1 S at 1.54 Å and 1 W at 1.83 Å. The Mn and the H are 3.94 Å apart."}], "run_times": ["r²SCAN+rVV10 single point in our DFT code (48 atoms): 13 s on 4 vCPUs (AMD EPYC).", "r²SCAN+rVV10 rough relaxations of the search, up to eight in turn, in our DFT code, 24 runs (49 atoms): 67 to 1,917 s each on 4 vCPUs (AMD EPYC, Intel Xeon).", "relaxations with a learned potential, and not DFT (49 atoms): 5 s on one shared H100.", "relaxations with the learned potential PET-MAD, and not DFT (49 atoms): 128 s on 16 vCPUs (AMD EPYC).", "r²SCAN+rVV10 single point in our DFT code, 7 runs (108 to 109 atoms): 25 to 207 s each on 16 vCPUs (AMD EPYC, Intel Xeon).", "r²SCAN+rVV10 relaxation in our DFT code, 19 runs (109 atoms): 101 to 323 s each on 16 vCPUs (AMD EPYC, AMD EPYC 9755, AMD EPYC 9R45, Intel Xeon).", "HSE06 single point in our DFT code (108 atoms): 15 s on one H200.", "HSE06 relaxation in our DFT code, 12 runs (109 atoms): 369 to 1,558 s each on 16 vCPUs (AMD EPYC, AMD EPYC 9R45, Intel Xeon, Intel Xeon 6975P-C).", "HSE06 relaxation in our DFT code, 4 runs (109 atoms): 15 to 28 s each on one H100.", "HSE06 search for a lower electronic state in our DFT code, 5 runs (109 atoms): 46 to 54 s each on one H100.", "r²SCAN+rVV10 search for a lower electronic state in our DFT code, 5 runs (109 atoms): 192 to 657 s each on 16 vCPUs (AMD EPYC, Intel Xeon).", "screened hybrid single point in our DFT code (108 atoms): 26 s on one H100.", "screened hybrid single point with a search for a lower electronic state in our DFT code, 5 runs (109 atoms): 89 to 106 s each on one H100.", "rev-vdW-DF2 single point in our DFT code (108 atoms): 22 s on 16 vCPUs (AMD EPYC).", "rev-vdW-DF2 relaxation with a search for a lower electronic state in our DFT code, 5 runs (109 atoms): 61 to 624 s each on 16 vCPUs (Intel Xeon).", "r²SCAN+rVV10 spin–orbit single point in our DFT code (108 atoms): 12 s on one H200.", "r²SCAN+rVV10 spin–orbit single point with a search for a lower electronic state in our DFT code, 5 runs (109 atoms): 19 to 45 s each on one H100."]}